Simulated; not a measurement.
{"formula": "Hf3ZrMn8", "space_group": "R3m", "property": "Bader charges", "method": {"name": "r²SCAN, with Bader's analysis of the density", "program": "our DFT code", "known_error": "In our tests on over 100 crystals, our DFT code's and VASP's mean charges of an element differed by 0.01 e in the median, and by about 0.3 e at most, in perchlorates, where our DFT code's match a calculation with all the electrons."}, "notes": ["Sites are numbered by element in the order of the structure's list, and are given only where an element's atoms differ by 0.05 e or more.", "A Bader charge is not an oxidation state: in a salt it's usually smaller, and in an alloy it also counts how the atoms share the space.", "Our own script averages the atoms' charges, and gives any maximum of the density on a bond between two like atoms of a non-metal or metalloid to those atoms.", "Electrons between the atoms, as in an electride, count as an atom's unless the density has a maximum there.", "The values leave out spin–orbit coupling.", "The remaining notes are on the crystal's structure and ground state.", "A non-collinear magnetic order, of which none was calculated, may be lower.", "r²SCAN can give a metal moments that are too large, or that the real one lacks, and can choose the wrong order.", "r²SCAN's large moments on Mn made several metals' volumes over 5% too large in our tests."], "caution": "The crystal's structure or ground state is in some doubt; see the notes after the results.", "structure": {"cell": {"a": 5.139, "c": 25.083}, "sites": [["Hf", "3a", 0, 0, 0], ["Hf", "3a", 0, 0, 0.1234], ["Hf", "3a", 0, 0, 0.4993], ["Zr", "3a", 0, 0, 0.6233], ["Mn", "3a", 0, 0, 0.3117], ["Mn", "3a", 0, 0, 0.8115], ["Mn", "9b", 0.1664, 0.8336, 0.3952], ["Mn", "9b", 0.1667, 0.8333, 0.8944]], "relaxed_in": "r²SCAN", "starting_structure": "a calculated one from the Alexandria database"}, "values": {"mean_charges_e": {"Hf": 1.18, "Zr": 1.24, "Mn": -0.6}, "charges_of_unlike_sites_e": {"Mn1": -0.58, "Mn2": -0.57, "Mn3": -0.61, "Mn4": -0.61}, "mean_basin_volumes_Å3": {"Hf": 15.8, "Zr": 15.3, "Mn": 16.1}}, "ground_state": {"method": "r²SCAN", "program": "our DFT code", "energy_above_hull_meV_per_atom": 37, "magnetic_order": "ferrimagnetic", "kind_of_order_is_decided_in_this_method": false}, "notes_on_the_results": {"notes": ["The remaining notes are on the crystal's structure and ground state.", "The magnetic order is undecided, since the lowest states are too close to rank with confidence.", "In its magnetic order, a distortion strains the crystal by up to 1.0% and shifts atoms by up to 0.08 Å, which is averaged out in the structure that is given."]}, "run_times": {"this_property": ["Our DFT code, r²SCAN single point with Bader charges (12 atoms, 500 k-points, spin-polarised): 4.4 min on 16 vCPUs (AMD EPYC)."]}}